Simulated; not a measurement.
{"formula": "GaTi3VSe8", "space_group": "R3m", "property": "magnetic moments under pressure", "method": {"name": "r²SCAN, from cells of slightly less and more volume with the shape and atoms relaxed, at 0 K", "program": "dft", "known_error": "In our tests of r²SCAN on three strongly magnetic metals, the net moment's fall with pressure was within 12% of the measured one in two of them, but three times too small in YFe₂, and in 29 crystals whose d ln m/d ln V was 1 or more, another meta-GGA found no magnetic order in half, and typically differed by a factor of two in the rest."}, "notes": ["The remaining notes are on the crystal's structure and ground state.", "r²SCAN can give a metal moments that are too large, or that the real one lacks, and can choose the wrong order."], "caution": "The crystal's structure or ground state is in some doubt; see the notes after the results.", "structure": {"cell": {"a": 7.385, "c": 18.069}, "sites": [["Ga", "3a", 0, 0, 0], ["Ti", "9b", 0.1484, 0.8516, 0.4616], ["V", "3a", 0, 0, 0.6036], ["Se", "3a", 0, 0, 0.3698], ["Se", "3a", 0, 0, 0.8649], ["Se", "9b", 0.1517, 0.8483, 0.705], ["Se", "9b", 0.1603, 0.8397, 0.2019]], "relaxed_in": "r²SCAN", "starting_structure": "a guess, made by putting other elements into another crystal's structure, and relaxing or resizing it with learned potentials"}, "values": {"log_moment_slope_with_log_volume": 0.57, "hydrostatic_bulk_modulus_GPa": 57.2}, "ground_state": {"method": "r²SCAN", "program": "dft", "energy_above_hull_meV_per_atom": 0, "magnetic_order": "ferromagnetic", "kind_of_order_is_decided_in_this_method": false}, "notes_on_the_results": {"notes": ["With 2% less and more volume (steps of 0.02 in ln V), and the shape and atoms relaxed, in the same magnetic order, the pressure changes by +1.20 and −1.09 GPa, which is a bulk modulus of 57.2 GPa. Each 1% of volume changes a by 0.31% and c by 0.39%.", "The integral of the spin density's size, which is 0.29 μB per atom, changes by −1.20% when squeezed and by +1.07% when stretched, so d ln m/d ln V is 0.57. The net moment doesn't change.", "The remaining notes are on the crystal's structure and ground state.", "The magnetic order is undecided, since the lowest states are too close to rank with confidence.", "The V ions lie on a symmetry axis and, by a rough count from the net moment, may have their d level partly filled. Uniform strains that split it led to no clearly lower state, but no run started from a Jahn–Teller distortion that alternates from ion to ion. So r²SCAN could have missed a gap that needs such a distortion, or an order of the orbitals or charges.", "The ground state's bands, in r²SCAN, touch or overlap only slightly, and that functional can close a real gap."]}, "run_times": {"this_property": ["r²SCAN relaxation in a fixed cell, 5 runs (13 atoms, 7×7×7 k-mesh, spin-polarised): from 72 s (3 steps) to 2.7 min (6 steps) on 16 vCPUs (Intel Xeon), summing to 9.7 min."]}}